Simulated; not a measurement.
{"formula": "Ba2BiIrO6", "space_group": "Fm-3m", "property": "relaxed structure and formation energy", "method": {"name": "r²SCAN", "program": "dft", "known_error": "On oxides and halides in our tests, it missed measured formation enthalpies by 0.07 eV per atom and volumes by 1% on average. Its competing phases and elements may have used any of our builds. Put on one zero, their energies agreed within 0.13 meV per atom in nine of ten, but about one magnetic run in fifty ended in another state."}, "notes": ["A learned potential took the relaxation's first steps, and DFT finished it. No distortion of lower symmetry was looked for, except any that an order of spins or orbitals brings, so the crystal may be unstable against one.", "The values with spin–orbit coupling rest on a further run, with no atom moved and the spins started along c. All the others leave it out. In our tests on four compounds of Pb, formation energies lay 0.12 eV per atom below measured enthalpies on average without the coupling, and 0.03 below with it.", "The hull is built from a list of measured and predicted phases of these elements, in the same method. Most of those were relaxed by a learned potential and then loosely by DFT, which in a few left the potential's cell as it was.", "In our tests the cohesive energies of 22 transition metals missed by 0.4 eV per atom on average, and a compound carries its elements' errors in proportion.", "Without spin–orbit coupling, which lowers free atoms of Tl, Pb, Bi and Po, the cohesive energy is too high.", "The formation energy is relative to bcc Ba, rhombohedral Bi, fcc Ir and O₂ molecules.", "Without a U, r²SCAN can turn an insulating oxide or halide with moments into a metal.", "The magnetic orders were compared without spin–orbit coupling, which is strong on Ir, and can change which is lowest.", "r²SCAN can give a metal moments that are too large, or that the real one lacks, and can choose the wrong order."], "caution": "Some of these results are doubtful; see the notes after them.", "structure": {"cell": {"a": 8.498}, "sites": [["Ba", "8c", 0.25, 0.25, 0.25], ["Bi", "4a", 0, 0, 0], ["Ir", "4b", 0.5, 0.5, 0.5], ["O", "24e", 0.2683, 0, 0]], "relaxed_in": "r²SCAN", "before_relaxation": {"source": "a calculated one from the Materials Project", "space_group": "Fm-3m", "cell": {"a": 8.596}, "sites": [["Ba", "8c", 0.25, 0.25, 0.25], ["Bi", "4a", 0, 0, 0], ["Ir", "4b", 0.5, 0.5, 0.5], ["O", "24e", 0.2679, 0, 0]]}}, "values": {"formation_energy_eV_per_atom": -1.898, "energy_above_hull_meV_per_atom": 26, "cohesive_energy_eV_per_atom": 4.95, "band_gap_eV": 0.0, "states_at_fermi_level_per_eV_per_atom": 0.41, "unenhanced_sommerfeld_coefficient_mJ_per_K2_per_mol_of_atoms": 0.98, "density_g_per_cm3": 8.35, "volume_Å3_per_atom": 15.34, "magnetic_order": "ferromagnetic", "kind_of_order_is_decided_in_this_method": true, "net_moment_μB_per_formula_unit": 2.0, "formation_energy_with_spin_orbit_eV_per_atom": -1.868, "band_gap_with_spin_orbit_eV": 0.0, "states_at_fermi_level_with_spin_orbit_per_eV_per_atom": 0.18, "dimensions_of_bonding": 3, "is_polar": false, "nearest_neighbours_Å": {"Ir–O": 1.97, "Bi–O": 2.28, "Ba–O": 3.01}, "neighbours": {"Ba": "12 O at 3.01 Å [BaO₁₂ cuboctahedron]", "Bi": "6 O at 2.28 Å [BiO₆ octahedron]", "Ir": "6 O at 1.97 Å [IrO₆ octahedron]", "O": "1 Ir at 1.97 Å, 1 Bi at 2.28 Å (Ir–O–Bi 180°) and 4 Ba at 3.01 Å"}, "shortest_distances_of_other_pairs_Å": {"Ba–Bi": 3.68, "Ba–Ir": 3.68}, "lowest_mixture_of_other_formulas": [{"formula": "Ba2IrO5", "space_group": "Pnma", "share_of_atoms": 0.4, "formation_energy_eV_per_atom": -2.066, "structure_is_from": "Alexandria"}, {"formula": "BaBi2O4", "space_group": "C2/m", "share_of_atoms": 0.35, "formation_energy_eV_per_atom": -1.831, "structure_is_by_analogy": true}, {"formula": "BaIrO3", "space_group": "Pnma", "share_of_atoms": 0.25, "formation_energy_eV_per_atom": -1.826, "structure_is_from": "our own calculations"}], "energy_above_that_mixture_meV_per_atom": 26}, "notes_on_the_results": {"notes": ["The states at the Fermi level are averaged over about 0.1 eV. Its bands overlap so little that this average may be what gives it most of them, so they and the Sommerfeld coefficient are only rough.", "Through its 12 O, Ba shares faces with 6 Ba, 4 Bi and 4 Ir, and corners with 12 Ba. Through its 6 O, Bi shares faces with 8 Ba, and corners with 6 Ir. Through its 6 O, Ir shares faces with 8 Ba, and corners with 6 Bi.", "Another structure of this formula, one from the Materials Project in space group P-1, lies 5 meV per atom below the crystal. That structure has a formation energy of −1.903 eV per atom and 15.3 Å³ per atom, and is listed with 10 atoms in its primitive cell. On its own mesh of k-points, that structure's gap is zero in r²SCAN (a full calculation may find another magnetic order, and a gap that differs by about 1 eV). The Materials Project or the COD lists a sample in that space group.", "The BaIrO₃ in the mixture lies 11 meV per atom below a measured form, which is in space group C2/m (COD 4124001).", "The relaxed crystal is itself among the listed phases, one from the Materials Project, and the Materials Project or the COD lists a sample in its space group.", "The Ir ions lie on a symmetry axis and, by a rough count from the net moment, may have their d level partly filled. Uniform strains that split it led to no clearly lower state, but no run started from a Jahn–Teller distortion that alternates from ion to ion. So r²SCAN could have missed a gap that needs such a distortion, or an order of the orbitals or charges.", "Any gap is under 0.05 eV, as the valence and conduction bands touch or nearly do."]}, "run_times": {"relaxation_and_ground_state": ["The learned potential PET-MAD, first guess at the structure, which DFT may not use (10 atoms): 14 s on 4 vCPUs (AMD EPYC).", "r²SCAN single point, 11 runs: from 4 s (10 atoms, 6×6×6 k-mesh, light settings) to 19 s (20 atoms, 108 k-points, spin-polarised, light settings) on 4 vCPUs (AMD EPYC), summing to 98 s.", "r²SCAN single point, 3 runs (spin-polarised): from 11 s (20 atoms, 108 k-points, light settings) to 15 s (20 atoms, 294 k-points) on 16 vCPUs (AMD EPYC), summing to 40 s.", "r²SCAN relaxation, 2 runs (spin-polarised): 7 s (10 atoms, 7×7×7 k-mesh, 5 steps) and 18 s (20 atoms, 108 k-points, 8 steps) on 16 vCPUs (AMD EPYC).", "r²SCAN single point with band energies (10 atoms, 8×8×8 k-mesh, bands at 68 k-points, spin-polarised): 13 s on 16 vCPUs (AMD EPYC).", "r²SCAN single point with band energies, 2 runs (10 atoms, 8×8×8 k-mesh, spin-polarised): 15 s (bands at 31 k-points) and 15 s (bands at 11 k-points) on 4 vCPUs (AMD EPYC).", "r²SCAN single point with density of states (10 atoms, 5×5×5 k-mesh, 10×10×10 k-mesh for the density of states, spin-polarised): 10 s on 4 vCPUs (AMD EPYC).", "r²SCAN+SOC single point with density of states (10 atoms, 5×5×5 k-mesh, 10×10×10 k-mesh for the density of states): 50 s on 16 vCPUs (AMD EPYC).", "Together these used 44 vCPU-minutes."]}}